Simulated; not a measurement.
{"formula": "Rb4AgF5", "space_group": "I4", "property": "refractive index and optical absorption", "method": {"name": "r²SCAN by independent particles, moved to HSE06's gap, without excitons, local fields, phonons or spin–orbit coupling", "program": "dft", "known_error": "In our tests on 54 crystals with direct gaps over 1.2 eV, it missed the refractive index measured below the gap by 3% on average, while Abbe numbers were about a quarter too high, and absorption near the edge was often only half the measured."}, "notes": ["The onsets rest on HSE06's gap, which is too narrow in such halides, and leave out excitons, which lower a real edge and so take back part of that error. In our tests on five, that gap lay from 1.5 eV under the measured edge of absorption to 0.3 above it.", "The remaining notes are on the crystal's structure and ground state.", "r²SCAN puts Cu's and Ag's filled d levels too high, so such a compound's gap is typically 1 to 2 eV too narrow, and can close."], "caution": "Some of these results are doubtful; see the notes after them.", "structure": {"cell": {"a": 8.616, "c": 5.577}, "sites": [["Rb", "8c", 0.0975, 0.2957, 0], ["Ag", "2a", 0, 0, 0.4803], ["F", "2a", 0, 0, 0.0378], ["F", "8c", 0.0898, 0.2757, 0.5022]], "relaxed_in": "r²SCAN", "starting_structure": "a calculated one from the Alexandria database"}, "values": {"refractive_index_at_long_wavelengths": 1.49, "electronic_permittivity": 2.22, "refractive_index_at_589_nm": 1.5, "birefringence_at_long_wavelengths": 0.003, "birefringence_at_589_nm": 0.004, "abbe_number": 71, "onset_of_direct_absorption_at_1_per_μm_eV": 5.66, "onset_above_band_gap_eV": 0.91, "onset_of_direct_absorption_at_10_per_μm_eV": 7.43, "direct_absorption_at_589_nm_per_μm": 0, "efficiency_of_an_ideal_solar_cell_0.5_μm_thick_by_direct_absorption_percent": 0.0}, "ground_state": {"method": "r²SCAN", "program": "dft", "energy_above_hull_meV_per_atom": 32, "magnetic_order": "none"}, "notes_on_the_results": {"notes": ["Every transition is moved up by 1.45 eV, which makes the least direct gap 4.75 eV, as in HSE06. That is also its band gap.", "The transition across r²SCAN's least direct gap, at Γ, is forbidden or nearly so: its Kane energy 2|p|²/m is under 0.01 eV. The first transition at that point whose mean Kane energy is 1 eV or more lies 2.02 eV higher.", "Direct absorption that is under 1 per μm, but can still matter in a thick piece, begins at the least direct gap of 4.75 eV.", "Some polarisation reaches 1 per μm at 5.49 eV, but from 6.52 to 6.75 eV none does, and only at 6.89 eV do they all. By axis, it is first reached at 6.76 eV across c and 5.49 eV along c. In between, the strongest absorption falls back to 0.60 per μm, at 6.53 eV.", "Up to 12 eV, the mean ε₂, smoothed by 0.1 eV, has peaks of 0.24 at 6.3 eV, 1.1 at 8.1 eV, 1.2 at 10.0 eV and 1.2 at 10.9 eV.", "A weaker band lies below the main absorption, and the onset at 1 per μm may be either's."]}, "run_times": {"this_property": ["HSE06 single point with band energies (10 atoms, 45 k-points, bands at 5 k-points): 10 s on 16 vCPUs (AMD EPYC).", "r²SCAN single point with independent-particle optics (10 atoms, 96 k-points, 48-point k-mesh for the optics, 85 bands, k·p interpolation between the k-points): 36 s on 4 vCPUs (Intel Xeon).", "r²SCAN single point with independent-particle optics (10 atoms, 96 k-points, 1 k-point for the optics, 19 empty bands): 18 s on 4 vCPUs (Intel Xeon).", "Together these used 6.3 vCPU-minutes."]}}